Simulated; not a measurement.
{"formula": "V3Si", "space_group": "Pm-3n", "property": "relaxed structure and ground state", "method": {"name": "PBE", "program": "dft", "in_general": "The crystal is relaxed with density functional theory in a plane-wave PAW code, using PBE, a GGA functional, with spin. DFT starts from a learned potential's guess (PET-MAD or PET-OMat) where that lies near the starting structure, and from the starting structure too where the guess goes far. A few collinear magnetic orders are tried wherever a moment survives, and the relaxation keeps the starting symmetry unless such an order lowers it. All this is at 0 K, for perfectly ordered crystals, without zero-point energy, spin–orbit coupling, a Hubbard U or long-range dispersion forces."}, "values": {"volume_Å3_per_atom": 12.98, "density_g_per_cm3": 5.78, "formation_energy_eV_per_atom": -0.465, "band_gap_eV": 0.0, "magnetic_order": "none"}, "structure": {"cell": {"a": 4.701}, "sites": [["V", "6c", 0.25, 0, 0.5], ["Si", "2a", 0, 0, 0]], "relaxed_in": "PBE", "starting_structure": "a measured one from the Crystallography Open Database", "before_relaxation": {"space_group": "Pm-3n", "cell": {"a": 4.732}, "sites": [["V", "6c", 0.25, 0, 0.5], ["Si", "2a", 0, 0, 0]]}}, "measured": ["Measured at an unlisted temperature: a = 4.732 Å (Kitchingman et al., Journal of Applied Crystallography 12, 473, 1979; COD 2300555). The relaxed volume is 1.9% smaller."], "notes_on_the_results": {"notes": ["Relaxed V₃Si: space group Pm-3n, 8 atoms in the primitive cell, 12.98 Å³ per atom, 5.78 g/cm³", "Neighbours: V has 10 V (2 at 2.35 and 8 at 2.88 Å) and 4 Si at 2.63 Å. Si has 12 V at 2.63 Å [icosahedron].", "Formation energy: −0.465 eV per atom, from bcc V (space group Im-3m) and Si (space group Fd-3m).", "Magnetism: no moments. No lower state came from starting with parallel or opposed spins.", "Band gap (PBE): none, so it is a metal. The density of states at the Fermi level, averaged over about 0.1 eV, is 1.91 per eV per atom."]}, "run_times": {"this_calculation": ["PBE single point, 11 runs: from 2 s (8 atoms, 432 k-points, light settings) to 96 s (16 atoms, 250 k-points, spin-polarised, light settings) on 4 vCPUs, summing to 4.1 min.", "PBE single point (16 atoms, 6×6×6 k-mesh, spin-polarised, light settings): 10 s on 16 vCPUs (AMD EPYC).", "PBE relaxation (8 atoms, 500 k-points, 4 steps): 8 s on 4 vCPUs (AMD EPYC).", "PBE single point with band energies, 2 runs (8 atoms, 500 k-points, bands at 85 k-points): 4 to 5 s each on 4 vCPUs (AMD EPYC).", "Together these used 20 vCPU-minutes."]}}